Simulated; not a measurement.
{"formula": "Mg2ScPN4", "space_group": "Pmn2_1", "property": "large polarons", "method": {"name": "r²SCAN, by Fröhlich's model and Feynman's solution of it, from the band masses, the Born charges and the vibrations at Γ", "program": "dft", "known_error": "In our tests on six simple semiconductors and halides, the electrons' coupling lay within 20% of the value that follows from measurements in five (listed by Devreese, arXiv:cond-mat/0004497) and was half of it in CuCl (whose measured phonon we took from memory), and holes, edges of d or f bands and compounds of Pb, Bi or Po weren't tested."}, "notes": ["Masses are in electron masses, at the polar phonons' energy from each band edge, and α is the Fröhlich coupling. The model leaves out short-range forces, which can trap a carrier whatever its α.", "Here k is in the reciprocal vectors of the cell that is given.", "The remaining notes are on the crystal's structure and ground state.", "The gap in r²SCAN is typically 20 to 30% too narrow, by our tests."], "structure": {"cell": {"a": 6.576, "b": 5.624, "c": 5.061}, "sites": [["Mg", "4b", 0.2466, 0.1687, 0], ["Sc", "2a", 0, 0.3514, 0.4945], ["P", "2a", 0, 0.6761, 0.0139], ["N", "2a", 0, 0.3913, 0.9169], ["N", "2a", 0, 0.6855, 0.3401], ["N", "4b", 0.2111, 0.8102, 0.9113]], "relaxed_in": "r²SCAN", "starting_structure": "a calculated one from the Alexandria database"}, "values": {"electron_frohlich_coupling": 1.81, "electron_polaron_binding_meV": 168, "electron_polaron_mass_m_e": 2.1, "hole_frohlich_coupling": 2.69, "hole_polaron_binding_meV": 253, "hole_polaron_mass_m_e": 7.4, "mean_longitudinal_polar_phonon_meV": 91}, "ground_state": {"method": "r²SCAN", "program": "dft", "energy_above_hull_meV_per_atom": 92, "magnetic_order": "none"}, "notes_on_the_results": {"notes": ["ε∞ is 4.69 and ε₀ is 10.3, and 1/ε∞ − 1/ε₀, as a mean over directions, is 0.115. The longitudinal polar modes that screen most lie between 59 and 121 meV.", "Electrons, at the zone-boundary point k = (0, 0.5, 0): the conductivity mass is 1.5, and α uses ⟨√m⟩² = 1.6. Summed over the polar modes, α is 1.81, and with a mean phonon of 91 meV the length √(ħ/2mω) is 5.1 Å. That is only a few atomic spacings, so the model's values are rough. The polaron is bound by 168 meV, and its mass is 2.1.", "Holes, at a point near k = (0.17, 0.5, 0): the conductivity mass is 3.9, and α uses ⟨√m⟩² = 3.5. Summed over the polar modes, α is 2.69, and with a mean phonon of 91 meV the length √(ħ/2mω) is 3.5 Å. The polaron is bound by 253 meV, and its mass is 7.4. With the band's anisotropy, the coupling adds to the polaron's mass, to first order, as α = 3.12 would in a round band. By direction and band, the masses run from about 1.8 to 7.8 or more, so one mass stands for them only roughly. So heavy a carrier, with so short a length, may really be a small polaron, which this model doesn't describe. The band is no ellipsoid, and by a rough estimate its warping could change the polaron's mass by a tenth to a fifth. Another valley at a point near k = (0, 0.31, 0.36), 0.06 eV further from the gap, is left out.", "Each band within 0.12 eV of an edge is calculated out to 0.4 Å⁻¹ from it, and interpolated smoothly between the calculated directions. The conductivity mass is from the carriers' mean squared speed in those bands, by Boltzmann's weights. Their kT is set to two fifths of the phonons' energy, so that a parabolic band's current would be carried at that energy.", "For the coupling and the range of masses, a band is taken as a parabola in each direction, which understates α and the polaron's mass where it flattens further out. Where it doesn't reach the phonons' energy, the parabola is fitted where it comes nearest to that, and is rough. In the coupling, a split-off band counts by its Boltzmann factor at 300 K, or is left out if it's over 0.04 eV away and flat in some direction. A polaron's mass is the conductivity mass times the factor that Feynman's whole solution gives for the ellipsoid that best fits its band."]}, "run_times": {"this_property": ["r²SCAN DFPT Γ-point phonons, permittivity and Born charges with their ground state (16 atoms, 48 k-points, further k-points of its own for the field's response): 42 s on 16 vCPUs (Intel Xeon).", "r²SCAN single point with band energies, 4 runs (16 atoms, 48 k-points): from 17 s (bands at 25 k-points) to 27 s (bands at 56 k-points) on 4 vCPUs (Intel Xeon), summing to 87 s.", "r²SCAN single point with band energies (16 atoms, 48 k-points, bands at 98 k-points): 13 s on 16 vCPUs (Intel Xeon).", "r²SCAN single point with band energies, 3 runs (16 atoms, 48 k-points, bands at 10 k-points): 14 to 31 s each on 4 vCPUs (Intel Xeon), summing to 74 s.", "Together these used 25 vCPU-minutes."]}}